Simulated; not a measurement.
{"formula": "Sr2AgGe3", "space_group": "Fmmm", "property": "vacancy", "of": {"defect": "Ge vacancy", "site": ["Ge", "16n", 0.2471, 0, 0.0819], "charge": 0}, "method": {"name": "r²SCAN supercell, relaxed in a fixed cell", "program": "dft", "known_error": "In 25 pure metals the vacancy's energy was 0.3 eV from the measured one on average and up to 1.1 eV off; no alloy or metallic compound was checked, and of magnetic compounds only two oxides, whose O vacancies were 0.3 and 0.9 eV too high."}, "notes": ["It is in a supercell of 48 atoms that repeats every 9.3 Å.", "In the compound the chemical potential of Ge is at most its element's, and wherever it is lower, the vacancy costs less by as much.", "An element's sites are numbered in the order in which the structure lists them."], "values": {"formation_energy_with_its_atom_put_in_its_element_eV": 1.86, "the_same_with_no_atom_moved_eV": 2.04, "element_as": "Ge (space group Fd-3m)", "change_of_net_moment_muB": 0.0}, "structure": {"cell": {"a": 8.702, "b": 9.263, "c": 15.034}, "sites": [["Sr", "8f", 0.25, 0.25, 0.25], ["Sr", "8h", 0, 0.246, 0], ["Ag", "8i", 0, 0, 0.3337], ["Ge", "8i", 0, 0, 0.164], ["Ge", "16n", 0.2471, 0, 0.0819]], "relaxed_in": "r²SCAN", "starting_structure": "a calculated one, made by putting other elements into a structure from the Materials Project or the Crystallography Open Database and relaxing it with the learned potential PET-OMat"}, "ground_state": {"method": "r²SCAN", "program": "dft", "energy_above_hull_meV_per_atom": 0, "magnetic_order": "none"}, "notes_on_the_results": {"notes": ["Of the sites that DFT relaxed, the cheapest is Ge2.", "Relaxing moves the nearest atoms: 2 Ge by 0.11 Å inwards; 1 Ag by 0.14 Å outwards.", "A learned potential (PET-OMat) gave DFT its first guesses, and found no other low minimum by pushing the atoms around this vacancy. Also relaxed: Ge1, 0.06 eV higher (its largest move is Ag's 0.17 Å)."]}, "run_times": {"this_property": ["The learned potential PET-OMat, relaxations of a supercell with a vacancy (47 atoms, 2 defect positions): 37 s on 16 vCPUs (Intel Xeon).", "r²SCAN relaxation in a fixed cell, 3 runs (3×3×3 k-mesh): from 46 s to 76 s (both of those: 47 atoms, 5 steps) on 16 vCPUs (AMD EPYC), summing to 3.0 min.", "r²SCAN single point, 9 runs: from 17 s (12 atoms, 576 k-points) to 2.7 min (47 atoms, 144 k-points) on 16 vCPUs, summing to 12 min.", "r²SCAN single point (12 atoms, 108 k-points): 15 s on 4 vCPUs (AMD EPYC).", "Together these used 4.1 vCPU-hours.", "Its runs, timed or not, include those on the perfect crystal, but not any shared ones behind its element's energy."]}}